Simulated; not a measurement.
{"formula": "CsAgUSe3", "space_group": "Cmcm", "property": "lattice thermal conductivity", "of": {"temperature_K": 300}, "method": {"name": "the phonons' Boltzmann equation with three-phonon, four-phonon and isotope scattering but none by spins, and wave-like tunnelling between branches, on forces from r²SCAN+rVV10", "program": "The DFT code, phono3py 4.13 and FourPhonon 1.3, with our own scripts for the force constants", "known_error": "Our test against measurement left out runs that failed such a check."}, "notes": ["The forces are those of the ferromagnetic state that was calculated, at 0 K. Heat that the spins carry is left out, and so is their scattering of phonons. That scattering would lower the lattice's part, above all where the spins are disordered. In our test at 300 K, MnF₂, MnO and MnTe, and NiO and Fe₂O₃ with a U, came out at 0.7 to 1.4 times their measured conductivities, but Cr₂O₃ at 3.4 times.", "An element's sites are numbered in the order in which the structure lists them.", "Wavevectors q are in the reciprocal axes of the conventional cell.", "The vibrations are calculated without spin–orbit coupling, which can shift them with such heavy atoms.", "The remaining notes are on the crystal's structure and ground state.", "A partly filled 5f shell has several states in r²SCAN, and a calculation can end in one that is up to 0.1 eV per atom above the lowest, with another gap and another ranking of the magnetic orders.", "The ground state's moments on uranium are the spins alone, without the orbital moments that spin–orbit coupling brings. The real moments on uranium, and their order, may be quite different, or they may vanish.", "r²SCAN puts the filled 5f levels of uranium too high and the empty ones too low, so the real gap may be much wider than r²SCAN's.", "The ground state's two gaps alone don't show whether spin–orbit coupling has inverted the bands.", "With spin–orbit coupling a gap in r²SCAN+rVV10 is usually too narrow, unless the bands are inverted, so it needn't be nearer the real one than the gap without.", "r²SCAN+rVV10 can choose the wrong magnetic order, or give one to a crystal that really has none."], "caution": "Some of these results are doubtful; see the notes after them.", "structure": {"cell": {"a": 4.271, "b": 15.541, "c": 10.872}, "sites": [["Cs", "4c", 0, 0.2546, 0.25], ["Ag", "4c", 0, 0.5423, 0.25], ["U", "4a", 0, 0, 0], ["Se", "4c", 0, 0.9407, 0.25], ["Se", "8f", 0, 0.3795, 0.5392]], "relaxed_in": "r²SCAN+rVV10", "starting_structure": "a measured one from the Crystallography Open Database"}, "values": {"conductivity_W_per_m_K": null}, "ground_state": {"method": "r²SCAN+rVV10", "program": "dft", "energy_above_hull_meV_per_atom": 0, "magnetic_order": "ferromagnetic", "kind_of_order_is_decided_in_this_method": false}, "notes_on_the_results": {"notes": ["The conductivity isn't settled, since the fitted force constants miss the harmonic forces by 5.2%, where the limit is 5%. That is a failure of the fit, which in a magnet or a metal can come of the electrons changing their state as the atoms move.", "The solution itself came to 1.69 W/(m K), as a mean over directions. That and the figures below may be far off, and count as no values. The force constants were fitted to the forces in 116 randomly displaced supercells, with Born charges found by perturbation theory with PBEsol+U, on the crystal as relaxed in that, with a U of 4 eV on uranium.", "By direction, the solution came to 2.48 W/(m K) along a, 0.72 along b and 1.88 along c.", "The heat capacity is 1.34 MJ/(m³ K). In displacements as large as classical thermal motion's, the cubic forces are 25% of the harmonic ones. The strongest bonds set that figure, which says little of a loosely held atom. Over all the modes, most of which carry little heat, the phonons' widths are on average 2.2% of their frequencies. Four-phonon collisions make 7% of the scattering of those that carry the heat.", "Half of the heat is carried by phonons below 35 cm⁻¹, and nine tenths below 88, in a spectrum that reaches 193. Half is carried by free paths of over 21 nm, in modes that hold 1.9% of the heat capacity. Half is carried by phonons that are faster than 1.5 km/s, and half by those that live longer than 15 ps. These medians follow whichever modes still carry the heat, so more scattering can raise them. Those figures are of the mean over directions. In the worst one, half of the heat is carried by modes that hold 0.47% of the heat capacity, and the carriers' velocities have a median component that way of 0.93 km/s, and their lifetimes a median of 19 ps. In the best, those are 1.7%, 1.2 km/s and 14 ps.", "By frequency, in steps of 20 cm⁻¹ from zero, the shares of the heat are 20, 40, 21, 7, 5 and 4%, with 4% above 120. By branch, counted from the lowest at each wavevector, the first 6 carry 15, 19, 26, 7, 7 and 1%, and the other 30 together 24%.", "These are the 8 modes with the largest shares of the heat on this mesh of 750 wavevectors, each with its number of equivalent wavevectors, its frequency, speed and lifetime, and their joint share: branch 3 at q = (1/15, 0, 0), ×2, 17 cm⁻¹, 3.2 km/s, 110 ps, 4.0%; branch 3 at q = (1/15, 1/5, 1/5), ×8, 28 cm⁻¹, 3.0 km/s, 23 ps, 2.4%; branch 3 at q = (1/15, 0, 1/5), ×4, 26 cm⁻¹, 3.2 km/s, 29 ps, 1.9%; branch 2 at q = (1/15, 0, 1/5), ×4, 18 cm⁻¹, 2.1 km/s, 52 ps, 1.6%; branch 2 at q = (1/15, 0, 0), ×2, 9 cm⁻¹, 1.8 km/s, 130 ps, 1.5%; branch 3 at q = (0, 0, 1/5), ×2, 23 cm⁻¹, 3.5 km/s, 27 ps, 1.5%; branch 2 at q = (1/15, 1/5, 1/5), ×8, 20 cm⁻¹, 2.1 km/s, 27 ps, 1.3%; branch 3 at q = (0, 1/5, 1/5), ×4, 25 cm⁻¹, 3.3 km/s, 18 ps, 1.3%. The modes nearest Γ also stand for the longer waves that the mesh misses, so their shares, and those of the lowest frequencies, depend on the mesh.", "It would be 8% higher without four-phonon scattering, 1% higher with one isotope of each element, and 2% lower by relaxation times, which treat every collision as resisting the flow. Tunnelling between modes gives 5% of it, or 0.08 W/(m K), which is left out of the shares of the heat above. Our own correction for the longest sound waves, which phono3py's mesh samples poorly, gives 9% of the conductivity. In grains of 100 nm, whose walls scatter every phonon, it is 1.29 W/(m K), or 76% as much. That includes 0.08 W/(m K) of tunnelling, which was calculated again with the walls' scattering added to the modes' widths. Of the heat in those grains, tunnelling aside, half is carried below 40 cm⁻¹ and nine tenths below 98, and the lowest three branches carry 51%. With tunnelling, the conductivity within such a grain is 1.88 W/(m K) along a, 0.54 along b and 1.46 along c. Tunnelling isn't calculated again for the mean values without four-phonon scattering and with one isotope of each element, but is held at 0.08 W/(m K).", "By the fitted force constants, the lowest optical mode at Γ is 44 cm⁻¹, moving the atoms mostly along a, with 73% of its kinetic energy on Cs and 18% on Ag; and the lowest mode of the waves that double the cell, at q = (0, 0, 1/2), is 23 cm⁻¹, moving the atoms mostly along b, with 35% of its kinetic energy on Se (23% on Se2 and 12% on Se1), 32% on U, 17% on Ag and 15% on Cs. Under 40 cm⁻¹ the fit can be off by tens of cm⁻¹, and can hide a weak instability. A mode can be low because its atoms are heavy, so these shares needn't show which atom is held most loosely.", "Its harmonic spectrum, by frozen waves, isn't settled, since in the runs for the forces the crystal didn't keep the energy or the gap with which it relaxed. So its stability isn't known, and the same may have spoilt the numbers here.", "The remaining notes are on the crystal's structure and ground state.", "The magnetic order is undecided, since the states that were compared may fill their orbitals differently."]}, "run_times": {"this_property": ["Drawing of randomly displaced supercells: 1 s on 4 vCPUs (AMD EPYC).", "r²SCAN+rVV10 single point, 118 runs (spin-polarised): from 3.0 min (36 atoms, 3×3×3 k-mesh) to 50 min (60 atoms, 40 k-points) on 16 vCPUs, summing to 34 h.", "r²SCAN+rVV10 single point, 3 runs (60 atoms, spin-polarised): from 17 min to 24 min (both of those: 48 k-points) on 32 vCPUs (AMD EPYC), summing to 62 min.", "r²SCAN+rVV10 single point, with its SCF unconverged, 2 runs (60 atoms, 48 k-points, spin-polarised): 93 min to 2.9 h each on 32 vCPUs (AMD EPYC).", "r²SCAN+rVV10 single point, out of memory (60 atoms, 48 k-points, spin-polarised): 2 s on 32 vCPUs (AMD EPYC).", "PBEsol+U single point, 6 runs (12 atoms, spin-polarised): from 20 s (16 k-points, light settings) to 9.8 min (36 k-points) on 4 vCPUs (AMD EPYC), summing to 19 min.", "PBEsol+U search for the lowest filling of the orbitals, 3 runs (12 atoms, spin-polarised, light settings): from 24 s (8 k-points) to 9.0 min (10 k-points) on 4 vCPUs (AMD EPYC), summing to 15 min.", "PBEsol+U relaxation, 4 runs (12 atoms, spin-polarised): from 49 s (36 k-points, 5 steps) to 2.2 min (36 k-points, 8 steps) on 16 vCPUs (AMD EPYC), summing to 6.4 min.", "PBEsol+U single point with band energies, 2 runs (12 atoms, 108 k-points, spin-polarised): 31 s (bands at 10 k-points) and 52 s (bands at 76 k-points) on 16 vCPUs (AMD EPYC).", "PBEsol+U DFPT permittivity and Born charges with their ground state (12 atoms, 48 k-points, 336-point k-mesh for the field's response in a reduced basis, spin-polarised): 9.8 min on 32 vCPUs (AMD EPYC).", "phono3py and FourPhonon, phonon Boltzmann transport with three-phonon scattering and randomly sampled four-phonon processes, after a fit of force constants to given forces (12 atoms, 750 three-phonon q-points): 5.1 min on 16 vCPUs (Intel Xeon).", "Together these used 734 vCPU-hours."]}}